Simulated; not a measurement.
{"material": "amorphous SiO₂/largely crystalline HfO₂ with an oxide layer of 75% Yb and 25% Ti", "family": "dipole layers between amorphous silica and largely crystalline hafnia", "design": {"dopant": "Ti", "codopant": "Yb", "share": 75}, "added_cations_1e14_per_cm2": {"Ti": 1.81, "Yb": 5.44}, "method": "Learned potentials made this structure. NEP89 quenched the two films, and PET-MAD relaxed them, and then, with every mass set to 25 u, melted the middle of the stack at 5000 K, held it at 3200 K for 4.5 ps, cooled it to 1400 K in 9 ps and then to 100 K, and relaxed it. r²SCAN in VASP at 420 eV (PAW, Γ point, dipole correction) then relaxed it for up to 12 steps, towards 0.12 eV/Å. Atoms tagged 0 stayed where the potentials put them, and those tagged 2 moved as one body. A threshold shift is the vacuum step of a blank, which is the same stack with a layer of HfO₂, less this stack's. The learned potential is poor for open 4f shells, so it melted Lu in place of Yb, and only the DFT relaxation tells the two apart. There Yb is trivalent, with its 4f electrons held in the core, so their levels are left out of the gap. Our DFT code has no PAW file of Eu, Gd or Yb with 4f in the core, so VASP calculated these cells. The undoped ones are our DFT code's.", "check_against_measurements": "This method missed its check: for six elements, differences between mean shifts were 0.32 V off, where 0.25 was allowed and predicting no change gives 0.44. That supports a large change's direction, and not its size. The other quantities are unchecked. Measured with Ti alone, in other stacks: about +0.25 V for 1 nm of its oxide (Maeng et al., Applied Physics Letters 96, 082905, 2010). No measured shift was compared for Yb.", "limits": "There is no silicon channel, gate metal or fixed charge, and the layer was put at the interface by hand. The potentials have no explicit long-range electrostatics. PET-MAD's energies favour large dipoles more than r²SCAN's do, so it probably exaggerates differences between layers. The slab's free faces can set its gap. The melt's height is fixed by an assumed volume for each oxide, which the added thickness mostly repeats.", "note": "This is one small glass. Its step scatters from glass to glass by 0.6 to 1.2 V, depending on the layer, so only the mean of many is a prediction. A state's shares are of its weight inside VASP's PAW spheres, and another division would give other shares.", "zero_of_the_shifts": "The blank only adds HfO₂ to HfO₂, which should shift nothing, yet its vacuum step lies 0.26 ± 0.05 V from that of the stack with no layer, for an unknown cause. So the zero of these shifts is unsure by about that much, and those from the blank were mostly more negative than the measured ones. This layer's mean shift is negative from the blank and positive from the stack with no layer, so the calculation doesn't show which way it moves a threshold.", "threshold_shift_of_all_cells_V": {"mean": -0.137, "standard_error": 0.068, "cells": 126, "mean_from_the_stack_with_no_layer": 0.123}, "r2SCAN": {"vacuum_step_hafnia_less_silica_eV": -1.265, "slab_gap_eV": 3.148, "highest_filled_state_shares": {"Si": 0.0, "O": 0.91, "Hf": 0.08, "Yb": 0.01, "Ti": 0.01}, "lowest_empty_state_shares": {"Si": 0.0, "O": 0.09, "Hf": 0.04, "Yb": 0.03, "Ti": 0.84}, "threshold_shift_V": -1.137, "largest_force_left_eV_per_angstrom": 0.071, "dopants": {"Ti": {"effective_coordination_number": 4.31, "oxygen_bond_angstrom": 1.88, "share_of_its_oxygens_on_Si": 0.11, "share_of_its_oxygens_on_Hf": 0.67}, "Yb": {"effective_coordination_number": 4.83, "oxygen_bond_angstrom": 2.177, "share_of_its_oxygens_on_Si": 0.65, "share_of_its_oxygens_on_Hf": 0.3}}, "Si_O_Si_bridges": 41, "oxygens_on_one_Si": 14, "O_O_bonds": 0}, "structure_from_the_learned_potentials": {"cell_angstrom": [10.5, 10.5, 29.0], "elements": "Si O O O O O Si Si Si O O Si O O O O Si O Si O O Si Si O O O Si O O Si O O Si Si O Si O Si O O Si Si Si O O O O O Si O O O O O O O O O Si O O O Si O Si O Si O O O Si O Hf Hf Hf O O O O O O O O O O O O Hf Hf Hf O O Hf Hf Hf O Hf Hf O Hf Hf O O O O O Hf O O O Hf Hf O Hf O O O Hf O Hf O O O O O O O O Hf O O O O O O Hf Hf Hf O Hf O O O O O O O Yb Yb O O O Yb Ti Yb Yb O O O O O O Yb O Ti", "tags": "111000101110100101011000000101000111100011001001010100101011011010010101222211222112211111121122212121211122111121112212211112222212212122211122111111111111111111111", "positions_angstrom": [[0.294, 7.155, 12.296], [9.338, 5.143, 9.772], [4.342, 10.258, 9.81], [1.648, 9.165, 5.593], [3.771, 7.743, 5.215], [7.476, 1.032, 5.856], [0.995, 3.564, 12.911], [8.667, 5.42, 8.269], [5.613, 4.465, 14.317], [2.293, 2.599, 12.742], [6.695, 3.875, 10.669], [5.131, 8.196, 6.002], [6.075, 9.406, 14.706], [7.151, 5.95, 8.149], [3.136, 3.356, 7.158], [6.906, 6.908, 11.024], [9.757, 3.975, 6.247], [1.419, 7.614, 13.433], [4.71, 3.02, 7.13], [4.432, 2.551, 11.252], [1.574, 4.414, 9.286], [0.182, 9.459, 6.209], [2.316, 7.725, 5.911], [6.136, 0.165, 7.878], [9.752, 8.157, 5.872], [8.655, 4.036, 7.435], [6.038, 0.501, 6.319], [2.367, 9.561, 11.446], [9.465, 2.635, 5.442], [0.408, 4.918, 10.326], [4.958, 1.707, 6.192], [1.26, 6.576, 5.492], [10.224, 6.617, 6.057], [3.766, 9.066, 10.734], [7.597, 0.772, 13.844], [5.707, 2.729, 10.21], [7.185, 4.131, 14.657], [5.891, 5.716, 7.16], [1.317, 1.88, 8.46], [0.708, 3.971, 6.964], [5.932, 0.001, 9.448], [3.853, 2.238, 12.715], [0.189, 0.71, 8.619], [9.818, 6.382, 7.628], [9.573, 6.304, 12.99], [0.458, 9.828, 7.785], [9.933, 0.17, 5.493], [6.469, 1.292, 10.244], [9.016, 1.282, 6.21], [10.348, 2.989, 13.888], [6.062, 6.858, 5.986], [0.203, 0.316, 10.21], [9.345, 1.273, 7.83], [4.539, 5.926, 8.052], [3.518, 7.721, 9.859], [2.402, 7.455, 7.522], [10.369, 8.541, 11.514], [9.585, 5.311, 5.319], [0.714, 9.912, 11.468], [0.916, 6.269, 11.049], [4.741, 8.423, 7.573], [4.922, 8.66, 11.825], [7.523, 9.621, 14.017], [5.104, 2.772, 8.675], [6.529, 8.388, 11.385], [5.697, 9.625, 5.496], [1.774, 3.389, 8.029], [0.272, 3.762, 11.456], [5.662, 4.224, 6.561], [5.599, 5.418, 13.021], [3.788, 7.325, 8.328], [6.767, 9.261, 10.037], [4.343, 4.557, 23.345], [7.843, 9.81, 23.363], [6.093, 1.893, 22.248], [7.843, 0.778, 21.971], [9.679, 1.872, 20.055], [0.609, 0.09, 12.959], [6.095, 8.515, 23.732], [4.344, 3.304, 21.76], [7.847, 8.559, 21.778], [4.243, 7.62, 17.783], [1.05, 7.322, 18.054], [6.091, 5.704, 23.778], [6.09, 0.459, 23.784], [2.598, 7.438, 20.12], [7.155, 4.603, 17.785], [2.636, 6.139, 17.757], [4.269, 8.671, 19.686], [7.99, 3.406, 16.42], [5.778, 7.368, 20.011], [4.343, 0.777, 21.963], [9.894, 6.035, 18.267], [0.755, 3.206, 19.644], [4.342, 9.811, 23.36], [0.843, 0.778, 21.964], [0.843, 4.559, 23.35], [7.657, 3.677, 19.726], [4.345, 8.557, 21.777], [9.45, 0.936, 18.166], [7.842, 4.557, 23.349], [8.744, 9.321, 15.031], [2.593, 0.461, 23.781], [4.05, 1.96, 18.104], [2.117, 0.268, 15.957], [4.21, 5.008, 18.387], [2.595, 7.147, 22.257], [9.59, 3.265, 23.724], [5.416, 10.159, 19.366], [6.506, 7.664, 16.635], [4.384, 3.418, 19.628], [8.38, 8.472, 17.032], [9.596, 8.518, 23.734], [6.062, 6.251, 18.391], [1.362, 4.796, 18.581], [2.019, 5.966, 15.918], [7.844, 6.033, 21.965], [9.592, 1.896, 22.252], [9.7, 7.151, 16.384], [9.594, 7.148, 22.258], [2.595, 5.706, 23.778], [10.001, 9.515, 18.343], [2.529, 9.87, 18.872], [9.998, 7.17, 20.091], [7.678, 10.324, 17.648], [2.594, 3.266, 23.716], [0.838, 3.305, 21.766], [9.594, 0.46, 23.785], [2.593, 1.894, 22.247], [7.842, 3.305, 21.763], [6.065, 4.79, 20.018], [9.593, 5.706, 23.778], [0.845, 6.03, 21.964], [2.601, 2.586, 20.183], [0.843, 8.556, 21.776], [6.051, 1.033, 18.128], [0.843, 9.812, 23.359], [6.094, 7.148, 22.257], [6.092, 3.263, 23.717], [0.851, 8.53, 19.618], [6.02, 2.204, 19.977], [9.647, 4.598, 16.621], [4.344, 6.03, 21.96], [2.593, 8.518, 23.73], [4.799, 10.373, 16.678], [6.291, 2.173, 16.351], [3.929, 0.722, 13.346], [5.584, 1.048, 14.816], [3.205, 6.214, 14.182], [3.689, 8.216, 14.955], [4.657, 5.162, 15.391], [8.071, 6.976, 18.42], [7.478, 5.267, 11.98], [4.993, 8.632, 16.162], [2.419, 9.763, 14.06], [9.698, 1.059, 14.357], [4.86, 2.985, 13.839], [9.339, 1.736, 16.299], [0.988, 1.695, 18.164], [9.5, 4.46, 19.557], [7.866, 2.259, 18.297], [7.498, 8.905, 12.588], [0.008, 5.748, 15.006], [1.582, 4.926, 13.54], [2.574, 0.774, 17.659]]}, "structure_after_r2SCAN": {"cell_angstrom": [10.5, 10.5, 29.0], "elements": "Si O O O O O Si Si Si O O Si O O O O Si O Si O O Si Si O O O Si O O Si O O Si Si O Si O Si O O Si Si Si O O O O O Si O O O O O O O O O Si O O O Si O Si O Si O O O Si O Hf Hf Hf O O O O O O O O O O O O Hf Hf Hf O O Hf Hf Hf O Hf Hf O Hf Hf O O O O O Hf O O O Hf Hf O Hf O O O Hf O Hf O O O O O O O O Hf O O O O O O Hf Hf Hf O Hf O O O O O O O Yb Yb O O O Yb Ti Yb Yb O O O O O O Yb O Ti", "tags": "111000101110100101011000000101000111100011001001010100101011011010010101222211222112211111121122212121211122111121112212211112222212212122211122111111111111111111111", "positions_angstrom": [[0.146, 7.092, 12.204], [9.318, 5.122, 9.746], [4.251, 10.208, 9.746], [1.648, 9.165, 5.593], [3.771, 7.743, 5.215], [7.476, 1.032, 5.856], [0.832, 3.451, 12.817], [8.667, 5.42, 8.269], [5.33, 4.35, 14.21], [2.098, 2.448, 12.673], [6.572, 3.748, 10.807], [5.131, 8.196, 6.002], [5.992, 9.281, 14.533], [7.151, 5.95, 8.149], [3.136, 3.356, 7.158], [6.687, 6.755, 10.98], [9.757, 3.975, 6.247], [1.232, 7.539, 13.368], [4.71, 3.02, 7.13], [4.233, 2.456, 11.138], [1.571, 4.415, 9.274], [0.182, 9.459, 6.209], [2.316, 7.725, 5.911], [6.136, 0.165, 7.878], [9.752, 8.157, 5.872], [8.655, 4.036, 7.435], [6.038, 0.501, 6.319], [2.259, 9.469, 11.384], [9.465, 2.635, 5.442], [0.366, 4.867, 10.285], [4.958, 1.707, 6.192], [1.26, 6.576, 5.492], [10.224, 6.617, 6.057], [3.691, 9.032, 10.705], [7.486, 0.65, 13.626], [5.602, 2.64, 10.227], [6.96, 4.121, 14.39], [5.891, 5.716, 7.16], [1.317, 1.88, 8.46], [0.708, 3.971, 6.964], [5.856, -0.072, 9.423], [3.653, 2.114, 12.592], [0.189, 0.71, 8.619], [9.818, 6.382, 7.628], [9.417, 6.239, 12.884], [0.458, 9.828, 7.785], [9.933, 0.17, 5.493], [6.353, 1.194, 10.289], [9.016, 1.282, 6.21], [10.155, 2.892, 13.758], [6.062, 6.858, 5.986], [0.147, 0.302, 10.189], [9.345, 1.273, 7.83], [4.539, 5.926, 8.052], [3.486, 7.667, 9.858], [2.402, 7.455, 7.522], [10.25, 8.459, 11.376], [9.585, 5.311, 5.319], [0.61, 9.82, 11.387], [0.872, 6.2, 11.035], [4.741, 8.423, 7.573], [4.856, 8.647, 11.786], [7.439, 9.509, 13.85], [5.104, 2.772, 8.675], [6.418, 8.267, 11.295], [5.697, 9.625, 5.496], [1.774, 3.389, 8.029], [0.185, 3.659, 11.342], [5.662, 4.224, 6.561], [5.185, 5.365, 12.952], [3.788, 7.325, 8.328], [6.664, 9.139, 9.948], [4.054, 4.516, 23.041], [7.554, 9.769, 23.06], [5.803, 1.852, 21.945], [7.554, 0.737, 21.667], [9.395, 1.808, 19.787], [0.476, -0.03, 12.876], [5.805, 8.474, 23.429], [4.055, 3.263, 21.456], [7.557, 8.518, 21.474], [3.987, 7.589, 17.535], [0.741, 7.296, 17.799], [5.801, 5.664, 23.474], [5.8, 0.418, 23.481], [2.324, 7.371, 19.804], [6.9, 4.555, 17.517], [2.367, 6.148, 17.626], [4.002, 8.625, 19.408], [7.763, 3.354, 16.183], [5.493, 7.32, 19.739], [4.054, 0.736, 21.659], [9.615, 5.979, 18.058], [0.468, 3.16, 19.366], [4.053, 9.771, 23.056], [0.553, 0.737, 21.66], [0.553, 4.518, 23.047], [7.366, 3.628, 19.449], [4.056, 8.516, 21.473], [9.143, 0.875, 17.934], [7.552, 4.516, 23.045], [8.647, 9.267, 14.895], [2.303, 0.42, 23.477], [3.78, 1.91, 17.824], [1.788, 0.194, 15.758], [3.915, 4.978, 18.191], [2.305, 7.106, 21.954], [9.3, 3.224, 23.42], [5.129, 10.102, 19.033], [6.281, 7.558, 16.45], [4.091, 3.36, 19.352], [8.134, 8.402, 16.861], [9.306, 8.477, 23.43], [5.791, 6.181, 18.14], [1.08, 4.782, 18.392], [1.833, 5.945, 15.772], [7.554, 5.992, 21.661], [9.303, 1.855, 21.949], [9.407, 7.055, 16.196], [9.305, 7.108, 21.955], [2.305, 5.665, 23.474], [9.69, 9.453, 18.109], [2.233, 9.831, 18.646], [9.732, 7.125, 19.829], [7.389, 10.276, 17.382], [2.305, 3.225, 23.412], [0.549, 3.264, 21.463], [9.305, 0.42, 23.481], [2.304, 1.854, 21.943], [7.553, 3.265, 21.46], [5.788, 4.735, 19.749], [9.303, 5.665, 23.475], [0.555, 5.989, 21.66], [2.311, 2.506, 19.889], [0.554, 8.515, 21.473], [5.778, 0.998, 17.838], [0.554, 9.771, 23.056], [5.804, 7.107, 21.953], [5.802, 3.222, 23.414], [0.571, 8.494, 19.338], [5.731, 2.159, 19.685], [9.415, 4.511, 16.405], [4.055, 5.99, 21.656], [2.304, 8.477, 23.427], [4.575, 10.353, 16.342], [6.075, 2.136, 16.068], [3.766, 0.593, 13.196], [5.464, 0.918, 14.562], [3.063, 6.099, 14.032], [3.549, 8.112, 14.721], [4.434, 5.01, 15.35], [7.802, 6.919, 18.235], [7.237, 5.192, 12.095], [4.81, 8.571, 15.947], [2.244, 9.646, 13.947], [9.564, 0.948, 14.225], [4.651, 2.869, 13.708], [9.071, 1.686, 16.097], [0.677, 1.658, 17.902], [9.213, 4.379, 19.295], [7.585, 2.209, 18.034], [7.462, 8.731, 12.457], [-0.135, 5.687, 14.874], [1.429, 4.808, 13.444], [2.267, 0.752, 17.441]]}, "run_times": ["melt and quench of 2 cells with the learned potential PET-MAD, 64 runs (165 atoms): 2,220 to 6,643 s each on 4 vCPUs (AMD EPYC, Intel Xeon).", "r²SCAN relaxation in VASP, 127 runs (165 atoms): 1,233 to 15,288 s each on 16 vCPUs (AMD EPYC, Intel Xeon).", "HSE06 single point in VASP, 4 runs (165 atoms): 1,239 to 1,842 s each on 16 vCPUs (AMD EPYC, Intel Xeon)."]}